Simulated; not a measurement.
{"series": "Core levels after a step on bare Ge(100), with buckled dimers (p(2×2)): Hf(NMe₂)₄ loses one NMe₂ after another, the first as it arrives from the gas", "what_changes": "the number of ligands already lost", "about": "These values are gathered from the members' own records, and the series may have further members that aren't given here. A pair of members is compared in the methods that have both. The methods disagree on it if two put it in opposite orders, each by more than any stated margin, and it's otherwise too close to tell if one is within that margin. Signs are counted likewise. A percentage is null where the mean size is within the margin. Agreement between methods doesn't show that they're right.", "quantities": [{"quantity": "Hf 4f7/2 binding energy from the clean face's vacuum level, in eV", "methods_and_checks": ["Plane-wave PAW DFT in VASP 6.6.1, as the difference of total energies with and without a core hole, corrected on a surface for the hole's periodic images. Each functional takes the same structure, which r²SCAN+rVV10 in our DFT code relaxed, mostly from a learned potential's proposal. Each element's binding energies are tied to one measured line, so the functionals' agreement on their size shows little, and it's their changes between members that test them. The runs have a frozen core, and on our test molecules r²SCAN's 2p shifts of Al, Si, P and S were on average 6 to 7% larger than all-electron PySCF's, by up to 0.6 eV, and some metals' were off by as large a share or more. A small shift whose initial- and final-state parts nearly cancel can be off by a larger one. A member with unlike atoms of an element gives the sort that its note names. Unless the quantity names an element, that atom can be of another element from one member to the next, as the one that binds comes first. Outside metals each face has its own zero, its vacuum level, so a change of binding energy between faces includes that of their potentials, and spectra wouldn't show it as it stands. Members can differ in their site and coverage, and their own records have the known errors."], "members": [{"member": "0", "note": "4f7/2 of Hf in C6H18HfN3, bonded to 3 N, and to 2 Ge of the surface; its own record has a doubt; its sort is unchecked against measurements. Its energy was slow to settle, probably as electrons drifted into a level that the hole pulls down, so every functional's value may include some or all of that transfer.", "HSE06": 20.63, "PBEsol": 20.37}, {"member": "1", "note": "4f7/2 of Hf in C6H18HfN3, bonded to 2 N and 2 H, and to 2 Ge of the surface; its own record has a doubt; its sort is unchecked against measurements. Its energy was slow to settle, probably as electrons drifted into a level that the hole pulls down, so every functional's value may include some or all of that transfer.", "HSE06": 20.85, "PBEsol": 20.5}]}, {"quantity": "N 1s binding energy from the clean face's vacuum level, in eV", "methods_and_checks": ["Plane-wave PAW DFT in VASP 6.6.1, as the difference of total energies with and without a core hole, corrected on a surface for the hole's periodic images. Each functional takes the same structure, which r²SCAN+rVV10 in our DFT code relaxed, mostly from a learned potential's proposal. Each element's binding energies are tied to one measured line, so the functionals' agreement on their size shows little, and it's their changes between members that test them. The runs have a frozen core, and on our test molecules r²SCAN's 2p shifts of Al, Si, P and S were on average 6 to 7% larger than all-electron PySCF's, by up to 0.6 eV, and some metals' were off by as large a share or more. A small shift whose initial- and final-state parts nearly cancel can be off by a larger one. A member with unlike atoms of an element gives the sort that its note names. Unless the quantity names an element, that atom can be of another element from one member to the next, as the one that binds comes first. Outside metals each face has its own zero, its vacuum level, so a change of binding energy between faces includes that of their potentials, and spectra wouldn't show it as it stands. Members can differ in their site and coverage, and their own records have the known errors."], "members": [{"member": "0", "note": "1s of N in C6H18HfN3, bonded to 2 C and Hf, and to Ge of the surface; its sort is unchecked against measurements", "r²SCAN": 403.9, "HSE06": 403.93, "PBEsol": 403.97}, {"member": "1", "note": "1s of N in C6H18HfN3, bonded to 2 C, and to Ge of the surface; its sort is unchecked against measurements", "r²SCAN": 403.14, "HSE06": 403.07, "PBEsol": 403.21}], "agreement": {"margin": 0.1, "all methods": {"on_each_member's_sign": {"agree": 2, "disagree": 0}, "on_each_pair's_order": {"agree": 1, "disagree": 0}}, "HSE06 against r²SCAN": {"on_each_member's_sign": {"agree": 2, "disagree": 0}, "on_each_pair's_order": {"agree": 1, "disagree": 0}, "mean_difference": -0.02, "mean_absolute_difference_as_percent_of_the_mean_size": 0.0, "mean_absolute_difference_in_changes_between_members_as_percent_of_their_mean_size": 13.2}, "PBEsol against r²SCAN": {"on_each_member's_sign": {"agree": 2, "disagree": 0}, "on_each_pair's_order": {"agree": 1, "disagree": 0}, "mean_difference": 0.07, "mean_absolute_difference_as_percent_of_the_mean_size": 0.0, "mean_absolute_difference_in_changes_between_members_as_percent_of_their_mean_size": 0.0}}}, {"quantity": "C 1s binding energy from the clean face's vacuum level, in eV", "methods_and_checks": ["Plane-wave PAW DFT in VASP 6.6.1, as the difference of total energies with and without a core hole, corrected on a surface for the hole's periodic images. Each functional takes the same structure, which r²SCAN+rVV10 in our DFT code relaxed, mostly from a learned potential's proposal. Each element's binding energies are tied to one measured line, so the functionals' agreement on their size shows little, and it's their changes between members that test them. The runs have a frozen core, and on our test molecules r²SCAN's 2p shifts of Al, Si, P and S were on average 6 to 7% larger than all-electron PySCF's, by up to 0.6 eV, and some metals' were off by as large a share or more. A small shift whose initial- and final-state parts nearly cancel can be off by a larger one. A member with unlike atoms of an element gives the sort that its note names. Unless the quantity names an element, that atom can be of another element from one member to the next, as the one that binds comes first. Outside metals each face has its own zero, its vacuum level, so a change of binding energy between faces includes that of their potentials, and spectra wouldn't show it as it stands. Members can differ in their site and coverage, and their own records have the known errors."], "members": [{"member": "0", "note": "1s of C in C6H18HfN3, bonded to 3 H and N; its sort is unchecked against measurements", "r²SCAN": 290.63, "HSE06": 290.63, "PBEsol": 290.49}, {"member": "1", "note": "1s of C in C6H18HfN3, bonded to 3 H and N; the mean of 2 at 290.50 and 4 at 291.33 in r²SCAN; its sort is unchecked against measurements", "r²SCAN": 291.05, "HSE06": 291.02, "PBEsol": 290.9}], "agreement": {"margin": 0.1, "all methods": {"on_each_member's_sign": {"agree": 2, "disagree": 0}, "on_each_pair's_order": {"agree": 1, "disagree": 0}}, "HSE06 against r²SCAN": {"on_each_member's_sign": {"agree": 2, "disagree": 0}, "on_each_pair's_order": {"agree": 1, "disagree": 0}, "mean_difference": -0.015, "mean_absolute_difference_as_percent_of_the_mean_size": 0.0, "mean_absolute_difference_in_changes_between_members_as_percent_of_their_mean_size": 7.1}, "PBEsol against r²SCAN": {"on_each_member's_sign": {"agree": 2, "disagree": 0}, "on_each_pair's_order": {"agree": 1, "disagree": 0}, "mean_difference": -0.145, "mean_absolute_difference_as_percent_of_the_mean_size": 0.0, "mean_absolute_difference_in_changes_between_members_as_percent_of_their_mean_size": 2.4}}}, {"quantity": "shift from the substrate's own line, of a surface atom that the species has changed, in eV", "methods_and_checks": ["Plane-wave PAW DFT in VASP 6.6.1, as the difference of total energies with and without a core hole, corrected on a surface for the hole's periodic images. Each functional takes the same structure, which r²SCAN+rVV10 in our DFT code relaxed, mostly from a learned potential's proposal. Each element's binding energies are tied to one measured line, so the functionals' agreement on their size shows little, and it's their changes between members that test them. The runs have a frozen core, and on our test molecules r²SCAN's 2p shifts of Al, Si, P and S were on average 6 to 7% larger than all-electron PySCF's, by up to 0.6 eV, and some metals' were off by as large a share or more. A small shift whose initial- and final-state parts nearly cancel can be off by a larger one. A member with unlike atoms of an element gives the sort that its note names. Unless the quantity names an element, that atom can be of another element from one member to the next, as the one that binds comes first. Outside metals each face has its own zero, its vacuum level, so a change of binding energy between faces includes that of their potentials, and spectra wouldn't show it as it stands. Members can differ in their site and coverage, and their own records have the known errors."], "members": [{"member": "0", "note": "3d5/2 of surface Ge bonded to 3 Ge, and to N of the species; its sort is unchecked against measurements", "r²SCAN": 0.08, "HSE06": 0.1, "PBEsol": 0.06}, {"member": "1", "note": "3d5/2 of surface Ge bonded to 3 Ge, and to N of the species; the mean of 2 at 0.22 and 1 at 0.52 in r²SCAN; its sort is unchecked against measurements", "r²SCAN": 0.32, "HSE06": 0.37, "PBEsol": 0.27}], "agreement": {"margin": 0.1, "all methods": {"on_each_member's_sign": {"agree": 1, "disagree": 0, "too_close_to_tell": 1}, "on_each_pair's_order": {"agree": 1, "disagree": 0}}, "HSE06 against r²SCAN": {"on_each_member's_sign": {"agree": 1, "disagree": 0, "too_close_to_tell": 1}, "on_each_pair's_order": {"agree": 1, "disagree": 0}, "mean_difference": 0.035, "mean_absolute_difference_as_percent_of_the_mean_size": 17.5, "mean_absolute_difference_in_changes_between_members_as_percent_of_their_mean_size": 12.5}, "PBEsol against r²SCAN": {"on_each_member's_sign": {"agree": 1, "disagree": 0, "too_close_to_tell": 1}, "on_each_pair's_order": {"agree": 1, "disagree": 0}, "mean_difference": -0.035, "mean_absolute_difference_as_percent_of_the_mean_size": 17.5, "mean_absolute_difference_in_changes_between_members_as_percent_of_their_mean_size": 12.5}}}]}